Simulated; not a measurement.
{"formula": "MgZn2Al6", "space_group": "C2/m", "property": "Bader charges", "method": {"name": "r²SCAN, with Bader's analysis of the density", "program": "our DFT code", "known_error": "In our tests on over 100 crystals, our DFT code's and VASP's mean charges of an element differed by 0.01 e in the median, and by about 0.3 e at most, in perchlorates, where our DFT code's match a calculation with all the electrons."}, "notes": ["Sites are numbered by element in the order of the structure's list, and are given only where an element's atoms differ by 0.05 e or more.", "A Bader charge is not an oxidation state: in a salt it's usually smaller, and in an alloy it also counts how the atoms share the space.", "Our own script averages the atoms' charges, and gives any maximum of the density on a bond between two like atoms of a non-metal or metalloid to those atoms.", "Electrons between the atoms, as in an electride, count as an atom's unless the density has a maximum there."], "structure": {"cell": {"a": 12.201, "b": 3.997, "c": 6.339, "beta": 108.76}, "sites": [["Mg", "2a", 0, 0, 0], ["Zn", "4i", 0.4453, 0, 0.6639], ["Al", "4i", 0.1102, 0, 0.6585], ["Al", "4i", 0.2251, 0, 0.3371], ["Al", "4i", 0.3293, 0, 0.9975]], "relaxed_in": "r²SCAN", "starting_structure": "a calculated one from the Alexandria database"}, "values": {"mean_charges_e": {"Mg": 1.55, "Zn": -0.69, "Al": -0.03}, "charges_of_unlike_sites_e": {"Al1": 0.06, "Al2": -0.03, "Al3": -0.11}, "mean_basin_volumes_Å3": {"Mg": 5.9, "Zn": 19.0, "Al": 17.1}}, "ground_state": {"method": "r²SCAN", "program": "our DFT code", "energy_above_hull_meV_per_atom": 87, "magnetic_order": "none"}, "run_times": {"this_property": ["Our DFT code, r²SCAN single point with Bader charges (9 atoms, 640 k-points): 13 s on 16 vCPUs (AMD EPYC)."]}}